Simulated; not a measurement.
{"formula": "Mo4Fe3", "space_group": "P6/mmm", "property": "optical response and colour of a metal", "method": {"name": "r²SCAN", "program": "dft", "known_error": "In our tests on 21 metals, its reflectance near 633 nm missed the measured one by 4 percentage points in the median, but by 19 to 28 in copper, TiN and AuAl₂, and in an earlier test by 38 in VN."}, "notes": ["The spectrum is that of independent particles, without local fields or spin–orbit coupling. The free electrons' damping isn't calculated, but taken as 0.1 eV. The transitions between bands are smeared by 0.1 eV, and their lifetimes, which would smooth peaks and dips, are left out.", "A reflectance is a flat surface's at normal incidence, and the colour is that of its mirror reflection in daylight. They and ε are means over polarisations. The film is free-standing and has that mean ε, and the sunlight is AM1.5G. The sphere is far smaller than the wavelength, and a value for a range is a mean over photon energy.", "These are the figures of the magnetic order that is given, and can change much with that order. The plasma energy and colour can be far off if the moments are false.", "The lowest plasmon is taken as the first energy at which ε₁ rises through zero with an ε₂ under 2, or under 5 if that zero is sharp. The strongest peak of energy loss can lie far higher. Over 8 eV ε₁ often grazes zero, so the plasmon can be many eV wide, and another zero could have counted. Its energy hasn't been tested against measurement.", "The remaining notes are on the crystal's structure and ground state.", "r²SCAN puts the magnetic metals Cr, Fe and Co too low in energy beside many of their compounds, so one that has been made can seem unstable, most of all where that element is among its competing phases.", "r²SCAN can give a metal moments that are too large, or that the real one lacks, and can choose the wrong order."], "structure": {"cell": {"a": 4.788, "c": 4.855}, "sites": [["Mo", "2c", "1/3", "2/3", 0], ["Mo", "2e", 0, 0, 0.2415], ["Fe", "3g", 0.5, 0, 0.5]], "relaxed_in": "r²SCAN", "starting_structure": "a calculated one from the Alexandria database"}, "values": {"unscreened_plasma_energy_of_free_electrons_eV": 3.38, "polarisation_of_plasmon_and_onset": "none, as they are those of the mean ε", "lowest_plasmon_eV": 10.22, "interband_onset_eV": null, "reflectance_percent": {"450 nm": 61, "550 nm": 64, "633 nm": 65, "650 nm": 66}, "permittivity_at_633_nm": {"ε1": -7.8, "ε2": 32}, "interband_ε2": {"0.5 eV": 160, "0.75 eV": 108, "1 eV": 74, "1.25 eV": 57, "1.5 eV": 47, "2 eV": 31, "3 eV": 21, "5 eV": 13}, "plasmonic_quality_−ε1/ε2_at_633_nm": 0.24, "colour_CIELAB": {"L*": 84, "a*": 0, "b*": 2, "C*": 2}, "sunlight_absorbed_by_an_opaque_piece_percent": 31, "daylight_through_a_10_nm_film_percent": 13, "width_of_hyperbolic_range_eV": 0.0, "absorption_of_a_small_sphere_in_water_um2_per_um3": {"400 to 700 nm": 10, "700 to 1350 nm": 2.8}, "mean_interband_ε2_from_800_to_2500_nm": 83}, "ground_state": {"method": "r²SCAN", "program": "dft", "energy_above_hull_meV_per_atom": 137, "magnetic_order": "antiferromagnetic"}, "notes_on_the_results": {"notes": ["With the transitions between bands, the lowest plasmon lies at 10.22 eV, where the mean ε₁ rises through zero and ε₂, with the free electrons' part, is 1.2.", "The mean ε₂ of the transitions between bands is already over 1 at 0.3 eV, the lowest energy that is looked at, so no onset is given. A clear window, in which it stays under 1 just above the plasmon, is looked for only where the plasmon lies under 5 eV.", "At 633 nm, depending on the polarisation, it reflects 63% across c and 69% along c, a contrast of 6 points.", "The absorption of a small sphere of it in water has no strong, clear peak between 0.5 and 5 eV, but rises to 34 μm² per μm³ by 5 eV. The sphere's plasmon needs ε₁ near −3.5 and a small ε₂.", "From 0.36 eV to 0.76 eV, ε₁ is negative for one polarisation and positive for another. But to count as hyperbolic it has to be larger in size than ε₂ in both, and no such range is 0.05 eV wide. Within that stretch it comes nearest at 0.59 eV, where ε is −44 + 151i across c and 41 + 141i along c."]}, "run_times": {"this_property": ["r²SCAN single point with independent-particle optics (14 atoms, 605 k-points, 235 bands, k·p interpolation between the k-points, spin-polarised): 2.4 min on 16 vCPUs (AMD EPYC)."]}}